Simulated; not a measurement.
{"formula": "TiTa2O6", "space_group": "C2/m", "property": "surface energy and work function", "of": {"face": "(0 1 0)", "termination": "3 O, with Ti2Ta4O6 at 1.36 Å beneath it as cut"}, "method": {"name": "r²SCAN on a slab", "program": "dft"}, "notes": ["The cut breaks 6.6 Ta–O (2.01 Å) and 3.3 Ti–O (2.07 Å) bonds per nm², for the two new faces together.", "The slab is bare and stoichiometric. A learned potential (PET-OMat) chose its cut and starting positions, from which r²SCAN relaxed it.", "The values leave out spin–orbit coupling.", "The remaining notes are on the crystal's structure and ground state.", "Without a U, r²SCAN can turn an insulating oxide or halide with moments into a metal.", "r²SCAN can give a metal moments that are too large, or that the real one lacks, and can choose the wrong order."], "caution": "Some of these results are doubtful; see the notes after them.", "values": {"surface_energy_J_per_m2": null, "work_function_eV": null}, "structure": {"cell": {"a": 9.062, "b": 6.779, "c": 7.415, "beta": 114.83}, "sites": [["Ti", "2a", 0, 0, 0], ["Ti", "2c", 0, 0, 0.5], ["Ta", "4i", 0.3165, 0, 0.3187], ["Ta", "4i", 0.3308, 0, 0.8226], ["O", "4g", 0, 0.3058, 0], ["O", "4i", 0.1, 0, 0.3092], ["O", "4i", 0.2431, 0, 0.0295], ["O", "4i", 0.4353, 0, 0.6293], ["O", "8j", 0.1729, 0.2043, 0.6711]], "relaxed_in": "r²SCAN", "starting_structure": "a calculated one from the Alexandria database", "slab": {"atoms": 144, "thickness_A": 13.6, "surface_cell": {"a": 7.42, "b": 16.45, "gamma": 89.3}}}, "ground_state": {"method": "r²SCAN", "program": "dft", "energy_above_hull_meV_per_atom": 37, "magnetic_order": "antiferromagnetic", "kind_of_order_is_decided_in_this_method": false}, "notes_on_the_results": {"notes": ["The slab, or the cell that it's set against, may not have kept the crystal's state of spins and orbitals. So its figures are unreliable, and none is given as a value.", "In r²SCAN+U (U = 1.4 eV on Ti) the crystal is a metal. Here it's relaxed and cut without the U, which our slabs keep only for closed shells, or for magnets with a clear gap. The slab's d or f electrons may still have settled in other orbitals than the crystal's, which isn't checked directly.", "The remaining notes are on the crystal's structure and ground state.", "Another structure of this formula, one from the Materials Project in space group C2/m, which starts out like the crystal and relaxes to a lower minimum, lies 8 meV per atom below the crystal."], "on_the_method": {"known_error": "None applies, since it gives no value."}}, "run_times": {"this_property": ["The learned potential PET-OMat, first guess at the structure, which DFT may not use (36 atoms): 8 s on 4 vCPUs (Intel Xeon).", "The learned potential PET-OMat, screening and relaxations of candidate slabs, 5 runs: from 10 s (at most 96 atoms) to 14 min (at most 170 atoms, 12 faces) on 16 vCPUs (AMD EPYC), summing to 25 min.", "r²SCAN relaxation in a fixed cell, 4 runs (spin-polarised, cell with vacuum): from 9.3 min (72 atoms, 28 k-points, 9 steps) to 18 min (144 atoms, 15 k-points, 14 steps) on 16 vCPUs (AMD EPYC), summing to 48 min.", "r²SCAN single point, 7 runs (spin-polarised): from 3.0 min (36 atoms, 500 k-points) to 14 min (108 atoms, 40 k-points, cell with vacuum) on 16 vCPUs (AMD EPYC), summing to 50 min.", "Together these used 33 vCPU-hours.", "These runs were for 4 cuts of its faces together."]}}